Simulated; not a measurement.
{"step": "MoO2F2* → MoO2F* + F*", "face": "Mo(321)", "about": "Part of a network of reactions for the thermal atomic layer deposition of Mo on itself. The slab was cut from the crystal at rev-vdW-DF2's lattice (a = 3.149 Å), and is 8.2 Å thick, with its lowest 45% of atoms held. It has narrow (110) terraces, between close-packed steps. In rev-vdW-DF2's tests of this slab with Cl, CO and an adatom, a finer k-mesh than the energies' moved an energy of adsorption by up to 0.02 eV (0.9%), a wider cell (where the site was the same) by 0.010 eV (0.5%), and more held layers by 0.007 eV (0.4%), where the percentages are of those energies' mean size.", "method": "Plane-wave PAW DFT in our DFT code. rev-vdW-DF2 made the structures and vibrations, from starts that learned potentials proposed, and r²SCAN+rVV10, optB88-vdW and RPBE are single points on those structures. optB88-vdW is close kin to rev-vdW-DF2, so their agreement shows little, and RPBE has no dispersion, so it binds large fragments too weakly. A star marks what is adsorbed. Each fragment is alone in its cell on a clean face, where a film that grows is crowded and rough. Energies are electronic, with no zero-point energy unless they say so. The slab is Mo66, with its lowest 30 atoms held, in a cell of 1.11 nm² by 22.5 Å, with a dipole correction. Its k-mesh is 2×2 shifted for structures and 3×3 for energies, which are extrapolated from a Gaussian smearing of 0.2 eV. Each energy had a search for lower electronic states. rev-vdW-DF2's also tested for a magnet, and the other methods have spin only where it found one. Wavenumbers are with the slab held still, so by the reduced mass the stretch of a bond to one of its atoms is too low, by up to about half where that atom is much the lighter. Reactants and products are each at their lowest found, and apart, from runs that aren't among those timed here. For a metal complex that any cycle doses, a whole silane, H2, O2, O3 and N2O, that is only among the forms in which it lands from the gas. Free molecules and solids were relaxed in rev-vdW-DF2 too, in cells and meshes of their own, and each method has one cutoff for them and the slab. Atoms count as bonded within 1.22 times the sum of their covalent radii plus 0.1 Å, and hollows of different stacking aren't told apart.", "search": "The learned potential PET-MAD began 18 scans and 40 guesses with the bonds half made, and refined the lowest, which it also tried at 24 other places. Another learned potential climbed from 32 copies of the lowest tops. DFT tried 3 of the lowest paths, and a lower one may exist. Moves between sites and conformers are taken to be faster than the step. One calculator jumped between all these structures, which is the likely cause of any warning on its trajectory's energy.", "known_errors": ["Against 15 barriers of small molecules on Ru, Rh, Ir and NiAl, derived from measurements (three are those of functionals that match molecular beams, one of them RPBE), the mean absolute error was 0.41 eV (46% of the mean size) in rev-vdW-DF2, 0.50 (55%) in r²SCAN+rVV10, 0.35 (39%) in optB88-vdW and 0.16 (18%) in RPBE. On average rev-vdW-DF2 put the 7 from the gas 0.56 eV (77%) too low, the 5 splittings on the surface 0.29 eV (31%) too low and the 3 recombinations 0.28 eV (22%) too high. In rev-vdW-DF2, 29 differences between them of over 0.2 eV (0.87 on average) were 58% off, and 86% had the right sign. So rev-vdW-DF2 missed our pass mark (0.2 eV and 25%, with differences under 50% off and 85% right in sign). RPBE met it. Trends between faces are barely tested. No measured case had a halogen, a precursor or a large ligand, or was on Mo or a silicide.", "In all 26 whole reactions that were checked against tabulated enthalpies (of metal halides, carbonyls and RuO₄), all four methods put the way from the gaseous precursor to the film too far uphill, by a mean 1.6 to 1.9 eV a molecule (47% to 57% of the mean size). Their spread doesn't show this error, and how it's shared among the steps is unknown.", "A random 162 steps were searched again on PET-MAD alone, about three times as hard and from another seed. In rev-vdW-DF2 its top was over 0.1 eV lower (about 14% of a typical barrier) in 24, and that much higher in 11. Only 10 of the lower ones were converged saddles that lead to the products, and those were at most 0.5 eV lower.", "As a test of the program alone, VASP made r²SCAN+rVV10 single points on the same structures for 1099 steps of smaller fragments without spin. Its barriers differed from our DFT code's by a mean 0.004 eV (0.6% of their mean size), and by at most 0.03."], "outcome": "The top is a saddle that was converged on DFT's forces, with a negative curvature along its mode. DFT relaxations from its two sides gave the structures before and after it. Those could stop at 0.05 eV/Å, so either may be a shelf and no true minimum.", "top_above_the_reactants_eV": {"rev-vdW-DF2": 0.41, "r²SCAN+rVV10": 0.48, "optB88-vdW": 0.34, "RPBE": 0.2, "range": "0.28 eV, 78% of their mean size (0.14 eV without RPBE)"}, "top_above_the_free_molecule_eV": {"rev-vdW-DF2": -4.77, "r²SCAN+rVV10": -5.39, "optB88-vdW": -4.82, "RPBE": -3.17, "range": "2.22 eV, 49% of their mean size (0.62 eV without RPBE)", "signs": "agree"}, "reaction_energy_eV": {"rev-vdW-DF2": -0.66, "r²SCAN+rVV10": -0.66, "optB88-vdW": -0.67, "RPBE": -0.91, "range": "0.25 eV, 34% of their mean size (0.01 eV without RPBE)", "signs": "agree"}, "rates": {"about": "By transition-state theory, at kT/h over the highest in free energy of the top and the two sides, with no tunnelling, diffusion or count of equivalent paths. Where two fragments meet, a constant is per site, and is to be multiplied by both coverages. The adsorbate's atoms vibrate harmonically on a rigid slab, with imaginary modes and those under 50 cm⁻¹ raised to that, which understates the entropy of what is loosely bound.", "°C": [200, 300, 400], "forward": {"rev-vdW-DF2_zero_point_change_to_the_top_eV": -0.01, "rev-vdW-DF2_prefactor_over_the_top_at_300_°C_per_s": "9.6e+12", "log10_rate_constant_per_s": {"rev-vdW-DF2": [8.7, 9.5, 10.0], "r²SCAN+rVV10": [7.9, 8.8, 9.5], "optB88-vdW": [9.5, 10.1, 10.5], "RPBE": [10.9, 11.3, 11.6], "range": [3.0, 2.5, 2.1], "range_without_RPBE": [1.6, 1.3, 1.0]}}, "backward": {"rev-vdW-DF2_zero_point_change_to_the_top_eV": -0.01, "rev-vdW-DF2_prefactor_over_the_top_at_300_°C_per_s": "3.0e+12", "log10_rate_constant_per_s": {"rev-vdW-DF2": [1.1, 3.1, 4.5], "r²SCAN+rVV10": [0.4, 2.6, 4.0], "optB88-vdW": [1.8, 3.7, 5.0], "RPBE": [0.7, 2.8, 4.3], "range": [1.4, 1.1, 1.0], "range_without_RPBE": [1.4, 1.1, 1.0]}}, "from_the_gas": {"about": "Of an ideal gas that is trapped at every collision, and then either leaves or takes this step, on 15 sites a nm².", "collisions_per_site_and_s_at_10_Pa": [6300.0, 5700.0, 5300.0], "log10_chance_per_collision": {"rev-vdW-DF2": [0.0, 0.0, 0.0], "r²SCAN+rVV10": [0.0, 0.0, 0.0], "optB88-vdW": [0.0, 0.0, 0.0], "RPBE": [0.0, 0.0, 0.0], "range": [0.0, 0.0, 0.0], "range_without_RPBE": [0.0, 0.0, 0.0]}}}, "in_rev-vdW-DF2": {"apart": {"MoO2F2*": "Mo to 6 Mo; F to 1 Mo (×2); O to 3 Mo; O to 2 Mo", "MoO2F*": "Mo to 6 Mo; O to 3 Mo; O to 2 Mo", "F*": "F to 2 Mo"}, "along_the_path": {"before": {"eV_against_the_top_on_the_structures_mesh": -0.01, "parting_Mo1–F2_Å": 2.18, "bonded": "Mo to 5 Mo; F to 1 Mo (×2); O to 1 Mo; O to 2 Mo"}, "top": {"eV_against_the_top_on_the_structures_mesh": 0.0, "parting_Mo1–F2_Å": 2.37, "bonded": "Mo to 5 Mo; F to 1 Mo (×2); O to 1 Mo; O to 2 Mo"}, "after": {"eV_against_the_top_on_the_structures_mesh": -0.68, "parting_Mo1–F2_Å": 3.92, "bonded": "Mo to 6 Mo; F to 2 Mo; F to 1 Mo; O to 1 Mo; O to 2 Mo"}}, "at_the_top": {"bonds_to_the_slab_Å": {"Mo1–Mo(s)": [2.64, 2.85, 2.88, 2.9, 3.22], "F2–Mo(s)": [2.11], "F3–Mo(s)": [2.21], "O4–Mo(s)": [1.99], "O5–Mo(s)": [2.02, 2.14]}, "own_bonds_Å": {"Mo1–F2": 2.37, "Mo1–F3": 2.01, "Mo1–O4": 1.84, "Mo1–O5": 1.96}, "bader_charge_e": -2.01, "bader_charges_e": {"Mo1": 1.43, "F2": -0.72, "F3": -0.69, "O4": -0.96, "O5": -1.07}, "work_function_eV": {"clean": 4.45, "with_it": 4.73}, "d_band_centre_of_the_bonded_atoms_when_clean_eV": -0.19, "largest_move_of_a_slab_atom_Å": 0.28, "wavenumbers_cm-1": "106i 85 116 139 173 195 215 256 301 384 423 462 481 519 645", "structure_Å": "Mo1 0.00 0.00 1.10; F2 -2.28 0.45 1.56; F3 0.00 1.97 1.47; O4 1.81 -0.15 1.39; O5 -0.96 -1.66 1.47; Mo(s) -0.54 -0.26 -1.47; Mo(s) 2.41 0.21 -0.47; Mo(s) 0.40 2.18 -0.69; Mo(s) -2.51 -1.07 0.11; Mo(s) -0.48 -2.99 0.02"}}, "doubts": ["Some of these results are doubtful; see the notes after them."], "notes_on_the_results": {"doubts": ["On PET-MAD the molecule broke as it landed in 21 of 112 tries, so it probably also has a faster way to split than this one."]}, "run_times": ["a search for a fragment's poses with the learned potential PET-MAD (71 atoms): 1,080 s on 16 vCPUs (Intel Xeon).", "a search for a step's saddles with the learned potential PET-MAD (71 atoms): 485 s on 16 vCPUs (AMD EPYC).", "rev-vdW-DF2 search for a saddle and its ends in our DFT code, with the learned potential PET-MAD choosing the steps (71 atoms): 695 s on 16 vCPUs (AMD EPYC).", "rev-vdW-DF2 relaxation of a slab in our DFT code (66 atoms): 29 s on 16 vCPUs (AMD EPYC).", "rev-vdW-DF2 single point on a slab in our DFT code, with a search for lower electronic states, 3 runs (66 to 71 atoms): 15 to 296 s each on 16 vCPUs (AMD EPYC).", "r²SCAN+rVV10 single point on a slab in our DFT code, with a search for lower electronic states, 2 runs (66 to 71 atoms): 109 to 122 s each on 16 vCPUs (AMD EPYC).", "optB88-vdW single point on a slab in our DFT code, with a search for lower electronic states, 2 runs (66 to 71 atoms): 31 to 48 s each on 16 vCPUs (AMD EPYC).", "RPBE single point on a slab in our DFT code, with a search for lower electronic states, 2 runs (66 to 71 atoms): 29 to 46 s each on 16 vCPUs (AMD EPYC).", "searches for saddles and their ends with a learned potential, and not DFT (71 atoms): 30 s on one shared H100.", "rev-vdW-DF2 force constants of an adsorbate by finite differences in our DFT code (71 atoms): 352 s on 16 vCPUs (AMD EPYC)."]}